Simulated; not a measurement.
{"conductor": "TiAl (L10)", "space_group": "P4/mmm (123)", "shape": "a free-standing wire along [001]", "atoms_in_the_bare_cut's_repeat": "Al4Ti4", "nominal_diameter_nm_at_r²SCAN's_lattice": 0.63, "series": ["The wires of TiAl (L10) along [001]"], "about": "The ballistic conductance counts the channels that are open along the current, with the atoms at rest. It's the most that this perfect periodic structure could pass, with ideal contacts, and isn't a resistivity: a real line conducts far less once it's longer than a mean free path, and roughness can scatter its surface's states most.", "method": "Plane-wave PAW DFT in VASP, in r²SCAN, PBEsol and RPBE, at 450 eV, with the datasets Al and Ti_pv, about 11 Å of vacuum and no dipole correction. The structure is r²SCAN's, and in PBEsol and RPBE it's scaled evenly to that method's own bulk volume, without being relaxed again. The self-consistent run, which gives the work function, has a Gaussian smearing of 0.06 eV, and k-points that span 60 Å or more. In its fixed potential we took the bands and their slopes at 64 k-points in r²SCAN, on a mesh that is 4 times as fine near the Fermi level. Our own script then continued each level linearly across its cell of that mesh, found the chemical potential at 300 K, and averaged the number of open channels over the electrons' energies. The bulk's values are calculated likewise, along the same direction. The nominal diameter and cross-section are those of a cylinder that holds the conductor's atoms at the bulk's mean volume for an atom. The excess energy is at 0 K, over as much of the bulk crystal as its atoms make. 1 fΩ m² is 10⁻¹⁵ Ω m², and one quantum is 77.5 µS.", "structure_found_by": "Of the round cuts of about this diameter through the crystal, we took the one that breaks the fewest bonds for its girth and keeps near the formula, by a count of bonds and not by DFT. It keeps r²SCAN's bulk lattice along its axis, in the shortest repeat. PBEsol relaxed all its atoms, both as cut and from a shaken start with no symmetry. The shaken one ended no lower, to within 5 meV, so r²SCAN then relaxed the other. Longer repeats and other packings weren't searched, so it needn't be the lowest form, and a real wire might reconstruct or break up. r²SCAN's relaxation has 0.1 eV of smearing, and k-points that span 80 Å or more. With those it also tried a start with parallel moments and one with mixed signs. The cell is 0.599 eV lower with moments, so it was relaxed again with them, and the other methods start from those. Each method's final run also started from larger moments, whose state is taken, with no further relaxation, if it's over 3 meV lower. r²SCAN was also searched again with its final run's settings, from parallel and mixed moments, and the lowest settled state is taken if it's over 3 meV lower, in that method alone and with no further relaxation. Another magnetic order may be lower still.", "tests": "Our sums gave free electrons' exact conductance within 1% in one, two and three dimensions, but they can miscount at a node or a small gap, usually upwards, unless the mesh there is very fine. Several metals' bulk conductances are within about 1% of those that a second code, our DFT code, gave by another method, and CoSi's and CuAl2's within 3%. A finer mesh moved most tested bulks' by at most about 1%. In six wires, of Cu, Ru, Mo, NiAl, CoSi and NbAs, a cutoff of 600 eV, 5 Å more vacuum or denser k-points in the self-consistent run moved r²SCAN's conductance by at most 1.3%, its excess energy by 0.2% and its work function by 0.09 eV (2%). Two other settings matter more. ", "lab_check": "The conductance hasn't been checked against measurements. The work functions missed our check, on 24 clean faces of ten elements, in films of 1.5 nm or more, against Derry, Kern and Worth's recommended values (as arXiv:1902.07811 quotes them). On average r²SCAN's were 0.28 eV (5.9%) off, PBEsol's 0.20 eV (4.2%) and RPBE's 0.41 eV (8.7%), mostly too low, where our mark was 5%. Their changes between faces were 38 to 43% off, against a mark of 35%, though about 89% had the right sign.", "doubts": ["Its planes and directions are indexed in the four-atom, face-centred cell.", "Some of these results are doubtful; see the notes after them."], "results": {"r²SCAN": {"ballistic_conductance_along": {"[001]": {"in_quanta_of_2e2_over_h": 2.31, "per_area_of_the_cross_section_per_fOhm_m2": 0.565, "the_bulk's_per_fOhm_m2": 0.711, "over_the_bulk's": 0.795, "quanta_with_the_chemical_potential_shifted_by_eV": {"-0.2": 2.7, "-0.1": 2.05, "+0.1": 2.97, "+0.2": 2.82}, "percent_in_the_up_spin": 65, "conductivity_over_the_bulk's_if_all_states_had_one_lifetime": 0.921}}, "density_of_states_at_the_chemical_potential_per_eV_and_atom_of_the_conductor": 0.385, "the_bulk's_density_of_states": 0.778, "work_function_eV": 3.57, "excess_energy_eV_per_atom": 1.302, "excess_energy_per_nominal_surface_J_m2": 2.06, "moments_in_the_atoms'_spheres_muB": {"least": -0.04, "most": 1.22, "sum": 3.7}}, "PBEsol": {"lengths_scaled_by": 0.9942, "ballistic_conductance_along": {"[001]": {"in_quanta_of_2e2_over_h": 2.76, "per_area_of_the_cross_section_per_fOhm_m2": 0.683, "the_bulk's_per_fOhm_m2": 0.742, "over_the_bulk's": 0.921, "quanta_with_the_chemical_potential_shifted_by_eV": {"-0.2": 3.03, "-0.1": 2.3, "+0.1": 3.2, "+0.2": 3.94}, "percent_in_the_up_spin": 54, "conductivity_over_the_bulk's_if_all_states_had_one_lifetime": 0.75}}, "density_of_states_at_the_chemical_potential_per_eV_and_atom_of_the_conductor": 0.754, "the_bulk's_density_of_states": 0.891, "work_function_eV": 3.7, "excess_energy_eV_per_atom": 1.365, "excess_energy_per_nominal_surface_J_m2": 2.19, "moments_in_the_atoms'_spheres_muB": {"least": -0.02, "most": 1.02, "sum": 3.02}}, "RPBE": {"lengths_scaled_by": 1.0112, "ballistic_conductance_along": {"[001]": {"in_quanta_of_2e2_over_h": 2.62, "per_area_of_the_cross_section_per_fOhm_m2": 0.628, "the_bulk's_per_fOhm_m2": 0.716, "over_the_bulk's": 0.877, "quanta_with_the_chemical_potential_shifted_by_eV": {"-0.2": 3.17, "-0.1": 2.14, "+0.1": 3.38, "+0.2": 4.31}, "percent_in_the_up_spin": 57, "conductivity_over_the_bulk's_if_all_states_had_one_lifetime": 0.867}}, "density_of_states_at_the_chemical_potential_per_eV_and_atom_of_the_conductor": 0.684, "the_bulk's_density_of_states": 0.905, "work_function_eV": 3.52, "excess_energy_eV_per_atom": 1.157, "excess_energy_per_nominal_surface_J_m2": 1.79, "moments_in_the_atoms'_spheres_muB": {"least": -0.03, "most": 1.09, "sum": 3.25}}}, "agreement_on_the_conductance_per_area": {"[001]": {"range_across_methods_as_percent_of_their_mean": 19, "it_is": "below the bulk's in every method"}}, "inside_the_wire": {"about": "In r²SCAN. The shares of the conductance along [001] weigh each state by its projections on the atoms' spheres, which favour d orbitals.", "a_bond_joins_atoms_of_the_ideal_cut_within_A": 3.37, "percent_of_the_bulk's_bonds_lost": 44, "mean_change_in_a_bond's_length_percent": -3.9, "widest_distance_across_between_nuclei_A": 5.3, "percent_of_atoms_that_lost_a_bond": 100, "percent_of_the_conductance_on_those": 100}, "structure_in_r²SCAN": {"repeat_A": [[4.0631, 0.0, 0.0]], "currents'_directions": {"[001]": [1.0, 0.0, 0.0]}, "atoms_A": [["Al", 0.0, 4.175, 6.763], ["Ti", 2.032, 5.507, 8.194], ["Ti", 2.032, 2.843, 8.193], ["Ti", 2.032, 5.6, 5.644], ["Ti", 2.032, 2.75, 5.643], ["Al", 0.0, 4.175, 9.457], ["Al", 0.0, 6.84, 6.979], ["Al", 0.0, 1.51, 6.979]], "their_moments_muB": [-0.04, 0.66, 0.66, 1.2, 1.2, 0.0, -0.03, -0.03]}, "notes_on_the_results": {"doubts": ["It has moments in r²SCAN, unlike the bulk in these runs. r²SCAN tends to overestimate a metal's moments, so they may be too large or spurious."]}, "run_times": ["r²SCAN relaxation of a bulk crystal, in VASP (2 atoms): 24 s on 16 vCPUs (AMD EPYC).", "r²SCAN bands of a bulk crystal, in VASP (2 atoms): 629 s on 16 vCPUs (Intel Xeon).", "PBEsol relaxation of a bulk crystal, in VASP, 2 runs (2 atoms): 21 to 22 s each on 16 vCPUs (AMD EPYC).", "PBEsol bands of a bulk crystal, in VASP (2 atoms): 284 s on 16 vCPUs (AMD EPYC).", "RPBE relaxation of a bulk crystal, in VASP, 2 runs (2 atoms): 9 to 23 s each on 16 vCPUs (AMD EPYC).", "RPBE bands of a bulk crystal, in VASP (2 atoms): 62 s on 16 vCPUs (AMD EPYC).", "PBEsol relaxation of a wire, in VASP, 2 runs (8 atoms): 80 to 81 s each on 16 vCPUs (AMD EPYC).", "r²SCAN relaxation of a wire, in VASP, 2 runs (8 atoms): 336 to 981 s each on 16 vCPUs (AMD EPYC).", "r²SCAN single point of a wire, in VASP, 5 runs (8 atoms): 372 to 744 s each on 16 vCPUs (AMD EPYC).", "r²SCAN bands of a wire, in VASP (8 atoms): 1,615 s on 16 vCPUs (AMD EPYC).", "r²SCAN single point of a bulk crystal, in VASP (2 atoms): 54 s on 16 vCPUs (Intel Xeon).", "PBEsol bands of a wire, in VASP (8 atoms): 469 s on 16 vCPUs (AMD EPYC).", "PBEsol single point of a wire, in VASP (8 atoms): 109 s on 16 vCPUs (AMD EPYC).", "PBEsol single point of a bulk crystal, in VASP (2 atoms): 18 s on 16 vCPUs (AMD EPYC).", "RPBE bands of a wire, in VASP (8 atoms): 349 s on 16 vCPUs (AMD EPYC).", "RPBE single point of a wire, in VASP (8 atoms): 86 s on 16 vCPUs (Intel Xeon).", "RPBE single point of a bulk crystal, in VASP (2 atoms): 15 s on 16 vCPUs (AMD EPYC)."]}